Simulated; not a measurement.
{"layers_of": "Sc", "formula": "Sc", "series": "Only the coverage changes.", "face": "Al₃Sc(111)", "about": "Part of a network of reactions for the thermal atomic layer deposition of Al3Sc on itself. The slab was cut from the crystal at rev-vdW-DF2's lattice (a = 4.094 Å), and is 7.3 Å thick, with its lowest 50% of atoms held and Al and Sc outermost. In rev-vdW-DF2 it had the lowest surface energy of 9 endings of 5 low-index faces that aren't polar, each in its smallest cell, at chemical potentials midway between those of the film's equilibria with its two neighbouring solids. In rev-vdW-DF2's tests of this slab with Cl, CO and an adatom, a finer k-mesh than the energies' moved an energy of adsorption by up to 0.03 eV (2.3%), a wider cell (where the site was the same) by 0.04 eV (2.8%), and more held layers by 0.11 eV (7.6%), where the percentages are of those energies' mean size.", "method": "Plane-wave PAW DFT in our DFT code. rev-vdW-DF2 made the structures and vibrations, from starts that learned potentials proposed, and r²SCAN+rVV10, optB88-vdW and RPBE are single points on those structures. optB88-vdW is close kin to rev-vdW-DF2, so their agreement shows little. RPBE has no dispersion, so it binds large fragments too weakly, to the slab and to each other. A star marks what is adsorbed. Energies are electronic, with no zero-point energy unless they say so. PET-MAD ran with D3 dispersion. The slab is Al48Sc16, with its lowest 32 atoms held, in a cell of 1.16 nm² by 25 Å, with a dipole correction. Its k-mesh is 2×2 shifted for structures and 3×3 shifted for energies, which are extrapolated from a Gaussian smearing of 0.2 eV. Each energy had a search for lower electronic states. rev-vdW-DF2's also tested for a magnet, and the other methods have spin only where it found one. But r²SCAN+rVV10, which favours magnets, was tried with spin on this layer in any case. Each layer is the lowest that was found with every copy whole and touching the slab, and with no atom of the slab over about 1.8 Å from its site. It has to repeat with the cell, so an order that doesn't fit is missed. Copies may not come within bonding distance, of about 1.25 single bonds, except by metal, Si or B atoms, or as bare P. Nothing here tests a layer against breaking up, or against a compound of the film.", "known_errors": ["Against 9 binding energies of H, O and small molecules on Ru, Rh and Ir, derived from measurements, the mean absolute error was 0.33 eV (29% of the mean size) in rev-vdW-DF2, 0.49 (43%) in r²SCAN+rVV10, 0.33 (29%) in optB88-vdW and 0.29 (25%) in RPBE. In rev-vdW-DF2, all of them were too strong. RPBE's error is mostly that of NH₃ and two alkanes, which it binds too weakly or not at all. In rev-vdW-DF2, 7 differences between them of over 0.2 eV (0.61 on average) were 25% off, and 100% had the right sign. So rev-vdW-DF2 missed our pass mark (0.2 eV and 25%, with differences under 50% off and 85% right in sign). Trends between faces are barely tested. No measured case had a halogen, a precursor or a large ligand, or was on Mo or a compound.", "Against the 7 densest layers seen in vacuum on Ru and Rh, the mean absolute error was 0.10 of a layer (17% of the mean size) in rev-vdW-DF2, 0.14 (23%) in r²SCAN+rVV10, 0.10 (17%) in optB88-vdW and 0.08 (14%) in RPBE. Ours end where one more molecule binds by under 30 kT, partly at assumed temperatures, and Cl's and Br's were 56% and 31% too dense in rev-vdW-DF2, though slow sticking may limit the measured ones. Against 2 measured falls of binding with coverage on Ru, the mean absolute error was 0.18 eV (41% of the mean size) in rev-vdW-DF2, 0.15 (34%) in r²SCAN+rVV10, 0.18 (40%) in optB88-vdW and 0.07 (16%) in RPBE. So rev-vdW-DF2 met our pass mark (20% in the layers, and 0.2 eV and 50% in the falls). No measured case was of a large ligand, or on Mo or a compound.", "For 42 random fragments and faces, a search twice as long from another seed differed by 0.010 eV a copy on average over 216 counts (4% of their mean change with coverage), and 0.24 at worst, where no atom of the slab had moved by over 0.8 Å. Where one had, it was 0.037 eV a copy on average over 69 counts (11% of their mean change with coverage), and 0.23 at worst.", "In 54 random cases with no spin in the narrower cells, VASP's r²SCAN+rVV10 gave the changes in a copy's mean energy with coverage within 0.011 eV of this program's on average (2.4% of their mean size), and 0.05 eV at worst."], "search": "At each count the learned potential PET-MAD began 64 to 80 relaxations, of ordered and random arrangements and of changes to the lowest. Another learned potential also ranked the lowest, with short anneals. DFT relaxed up to 4 of each count, and a lower one may exist.", "reaction": "Sc(solid) → Sc*", "how_to_read": "A further copy's energy is the mean for those added since the row before. Structures have z from the clean slab's highest atom. Only the last listed copy vibrates, with everything else still, and it needn't be a typical one.", "clean_face_in_rev-vdW-DF2": {"sides_Å": [[11.58, 0.0], [-5.79, 10.03]], "repeats_of_its_smallest_cell": 4, "work_function_eV": 4.43, "highest_atoms_Å": "Sc 0.00 0.00 -0.20; Sc -2.90 5.02 -0.20; Sc 5.79 0.00 -0.20; Sc 2.89 5.02 -0.20; Al -2.90 10.00 -0.02; Al -0.01 4.99 -0.02; Al 2.89 10.00 -0.02; Al 5.78 4.99 -0.02; Al 1.43 2.52 0.00; Al -1.46 7.53 0.00; Al 7.22 2.52 0.00; Al 4.33 7.53 0.00; Al -1.43 2.53 -0.02; Al -4.32 7.54 -0.02; Al 4.36 2.53 -0.02; Al 1.47 7.54 -0.02"}, "layers": [{"copies": 1, "per_nm²": 0.9, "each_further_copy_eV": {"rev-vdW-DF2": 0.43, "r²SCAN+rVV10": 0.4, "optB88-vdW": 0.45, "RPBE": 0.41, "range": "0.05 eV, 12% of their mean size (0.05 eV without RPBE)", "signs": "agree"}, "in_rev-vdW-DF2": {"copies_by_their_bonds": {"Sc to 3 Al": 1}, "bonds_to_the_slab_Å": {"Sc–Al": "2.72 to 2.74"}, "mean_bader_charge_e": 0.86, "work_function_eV": 3.62, "largest_move_of_a_slab_atom_Å": 0.2, "the_last_copy's_wavenumbers_cm-1": "118 120 213", "structure_Å": "Sc 0.03 6.67 1.87"}}, {"copies": 4, "per_nm²": 3.4, "each_further_copy_eV": {"rev-vdW-DF2": 0.26, "r²SCAN+rVV10": 0.14, "optB88-vdW": 0.29, "RPBE": 0.22, "range": "0.15 eV, 66% of their mean size (0.15 eV without RPBE)", "signs": "agree"}, "mean_of_all_copies_eV": {"rev-vdW-DF2": 0.3, "r²SCAN+rVV10": 0.2, "optB88-vdW": 0.33, "RPBE": 0.27}, "in_rev-vdW-DF2": {"copies_by_their_bonds": {"Sc to 3 Al": 4}, "bonds_to_the_slab_Å": {"Sc–Al": "2.77 to 2.81"}, "to_the_nearest_other_copy_Å": "3.31", "contacts_of_bonding_length_between_copies": {"Sc–Sc": 4}, "mean_bader_charge_e": 0.68, "work_function_eV": 3.3, "largest_move_of_a_slab_atom_Å": 0.23, "the_last_copy's_wavenumbers_cm-1": "121 129 191", "structure_Å": "Sc -0.04 3.37 2.04; Sc 2.85 8.38 2.04; Sc 8.70 1.66 1.94; Sc 0.02 6.68 1.94"}}, {"copies": 6, "per_nm²": 5.2, "each_further_copy_eV": {"rev-vdW-DF2": 0.14, "r²SCAN+rVV10": 0.13, "optB88-vdW": 0.18, "RPBE": 0.12, "range": "0.06 eV, 42% of their mean size (0.05 eV without RPBE)", "signs": "agree"}, "mean_of_all_copies_eV": {"rev-vdW-DF2": 0.25, "r²SCAN+rVV10": 0.18, "optB88-vdW": 0.28, "RPBE": 0.22}, "in_rev-vdW-DF2": {"copies_by_their_bonds": {"Sc to 3 Al": 6}, "bonds_to_the_slab_Å": {"Sc–Al": "2.77 to 2.81"}, "to_the_nearest_other_copy_Å": "3.27 to 3.31", "contacts_of_bonding_length_between_copies": {"Sc–Sc": 7}, "mean_bader_charge_e": 0.66, "work_function_eV": 3.26, "largest_move_of_a_slab_atom_Å": 0.36, "the_last_copy's_wavenumbers_cm-1": "106 123 202", "structure_Å": "Sc 2.83 1.66 1.98; Sc 2.84 8.40 2.04; Sc -0.02 3.33 2.02; Sc 8.74 1.64 1.97; Sc 0.01 6.70 1.93; Sc -2.87 8.38 2.05"}}, {"copies": 8, "per_nm²": 6.9, "each_further_copy_eV": {"rev-vdW-DF2": -0.3, "r²SCAN+rVV10": -0.33, "optB88-vdW": -0.28, "RPBE": -0.32, "range": "0.05 eV, 16% of their mean size (0.05 eV without RPBE)", "signs": "agree"}, "mean_of_all_copies_eV": {"rev-vdW-DF2": 0.11, "r²SCAN+rVV10": 0.05, "optB88-vdW": 0.14, "RPBE": 0.09}, "in_rev-vdW-DF2": {"copies_by_their_bonds": {"Sc to 3 Al": 7, "Sc to 1 Sc": 1}, "bonds_to_the_slab_Å": {"Sc–Al": "2.79 to 2.86", "Sc–Sc": "2.93"}, "to_the_nearest_other_copy_Å": "3.23 to 3.42", "contacts_of_bonding_length_between_copies": {"Sc–Sc": 15}, "mean_bader_charge_e": 0.54, "work_function_eV": 3.42, "largest_move_of_a_slab_atom_Å": 0.32, "the_last_copy_is_bonded": "Sc to 1 Sc", "the_last_copy's_wavenumbers_cm-1": "115 118 133", "structure_Å": "Sc 3.01 1.60 2.07; Sc 8.57 1.62 2.07; Sc -0.01 6.81 2.07; Sc -2.83 8.40 2.11; Sc 5.79 3.27 2.11; Sc 2.83 8.40 2.12; Sc 5.79 6.69 1.97; Sc 0.01 10.02 2.72"}}, {"copies": 10, "per_nm²": 8.6, "each_further_copy_eV": {"rev-vdW-DF2": -0.21, "r²SCAN+rVV10": -0.22, "optB88-vdW": -0.18, "RPBE": -0.2, "range": "0.04 eV, 20% of their mean size (0.04 eV without RPBE)", "signs": "agree"}, "mean_of_all_copies_eV": {"rev-vdW-DF2": 0.05, "r²SCAN+rVV10": 0.0, "optB88-vdW": 0.08, "RPBE": 0.03}, "in_rev-vdW-DF2": {"copies_by_their_bonds": {"Sc to 3 Al": 8, "Sc to 1 Sc": 2}, "bonds_to_the_slab_Å": {"Sc–Al": "2.82 to 2.89", "Sc–Sc": "2.91"}, "to_the_nearest_other_copy_Å": "3.24 to 3.33", "contacts_of_bonding_length_between_copies": {"Sc–Sc": 24}, "mean_bader_charge_e": 0.48, "work_function_eV": 3.63, "largest_move_of_a_slab_atom_Å": 0.39, "the_last_copy_is_bonded": "Sc to 1 Sc", "the_last_copy's_wavenumbers_cm-1": "104 112 130", "structure_Å": "Sc 2.90 1.62 2.15; Sc 8.69 1.62 2.15; Sc 0.00 6.78 2.07; Sc -2.90 8.41 2.19; Sc 5.79 3.29 2.16; Sc 2.89 8.41 2.19; Sc 5.79 6.77 2.07; Sc 5.79 0.02 2.68; Sc 0.00 3.29 2.16; Sc 5.79 10.05 2.68"}}, {"copies": 12, "per_nm²": 10.3, "each_further_copy_eV": {"rev-vdW-DF2": -0.03, "r²SCAN+rVV10": -0.06, "optB88-vdW": -0.01, "RPBE": -0.01, "range": "0.05 eV, of values near zero (0.05 eV without RPBE)", "signs": "too near zero to tell"}, "mean_of_all_copies_eV": {"rev-vdW-DF2": 0.03, "r²SCAN+rVV10": -0.01, "optB88-vdW": 0.06, "RPBE": 0.02}, "in_rev-vdW-DF2": {"copies_by_their_bonds": {"Sc to 3 Al": 8, "Sc to 1 Sc": 4}, "bonds_to_the_slab_Å": {"Sc–Al": "2.88 to 2.91", "Sc–Sc": "2.96"}, "to_the_nearest_other_copy_Å": "3.34 to 3.38", "contacts_of_bonding_length_between_copies": {"Sc–Sc": 36}, "mean_bader_charge_e": 0.38, "work_function_eV": 3.72, "largest_move_of_a_slab_atom_Å": 0.16, "the_last_copy_is_bonded": "Sc to 1 Sc", "the_last_copy's_wavenumbers_cm-1": "86 86 122", "structure_Å": "Sc 2.90 1.67 2.18; Sc 8.69 1.67 2.19; Sc 0.00 6.68 2.18; Sc -2.89 8.36 2.24; Sc 5.79 3.34 2.24; Sc 2.90 8.36 2.25; Sc 5.79 6.69 2.18; Sc 5.80 -0.01 2.78; Sc 0.00 3.34 2.24; Sc 0.01 0.00 2.78; Sc 8.70 5.01 2.78; Sc 2.91 5.01 2.78"}}, {"copies": 13, "per_nm²": 11.2, "each_further_copy_eV": {"rev-vdW-DF2": 0.64, "r²SCAN+rVV10": 0.56, "optB88-vdW": 0.54, "RPBE": 0.99, "range": "0.45 eV, 66% of their mean size (0.10 eV without RPBE)", "signs": "agree"}, "mean_of_all_copies_eV": {"rev-vdW-DF2": 0.08, "r²SCAN+rVV10": 0.03, "optB88-vdW": 0.1, "RPBE": 0.1}, "in_rev-vdW-DF2": {"copies_by_their_bonds": {"Sc to 3 Al": 6, "Sc to 2 Al and 1 Sc": 6, "Sc to 1 Sc": 1}, "bonds_to_the_slab_Å": {"Sc–Al": "2.84 to 3.02", "Sc–Sc": "3.08 to 3.12"}, "to_the_nearest_other_copy_Å": "3.06 to 3.23", "contacts_of_bonding_length_between_copies": {"Sc–Sc": 33}, "work_function_eV": 3.78, "moment_of_the_cell_μB": 2.05, "largest_move_of_a_slab_atom_Å": 0.23, "the_last_copy_is_bonded": "Sc to 3 Al", "the_last_copy's_wavenumbers_cm-1": "160 161 181", "structure_Å": "Sc 2.87 1.91 2.11; Sc 7.15 0.77 2.53; Sc 10.23 0.79 2.52; Sc 5.57 3.45 2.20; Sc 2.91 8.12 2.20; Sc 5.59 6.56 2.11; Sc 2.90 5.01 3.13; Sc 0.20 3.48 2.20; Sc 8.68 3.45 2.53; Sc -1.37 9.25 2.47; Sc -2.89 6.59 2.47; Sc 12.94 -0.80 2.47; Sc 0.22 6.58 2.11"}}, {"copies": 14, "per_nm²": 12.1, "each_further_copy_eV": {"rev-vdW-DF2": 1.38, "r²SCAN+rVV10": 2.16, "optB88-vdW": 1.37, "RPBE": 1.92, "range": "0.79 eV, 46% of their mean size (0.79 eV without RPBE)", "signs": "agree"}, "mean_of_all_copies_eV": {"rev-vdW-DF2": 0.17, "r²SCAN+rVV10": 0.18, "optB88-vdW": 0.19, "RPBE": 0.23}, "in_rev-vdW-DF2": {"copies_by_their_bonds": {"Sc to 3 Al and 1 Sc": 6, "Sc to 1 Al and 1 Sc": 6, "Sc to 3 Al": 2}, "bonds_to_the_slab_Å": {"Sc–Al": "2.77 to 3.39", "Sc–Sc": "3.03 to 3.50"}, "to_the_nearest_other_copy_Å": "2.69 to 3.10", "contacts_of_bonding_length_between_copies": {"Sc–Sc": 42}, "work_function_eV": 3.83, "largest_move_of_a_slab_atom_Å": 0.35, "the_last_copy_is_bonded": "Sc to 1 Al and 1 Sc", "the_last_copy's_wavenumbers_cm-1": "104 157 202", "structure_Å": "Sc 5.29 6.41 2.16; Sc -1.91 8.57 2.22; Sc 1.19 -1.14 2.80; Sc 8.24 5.78 2.76; Sc 2.58 7.39 2.22; Sc -0.72 4.12 2.24; Sc 5.77 3.35 2.21; Sc 3.38 1.38 2.16; Sc 0.38 1.64 2.79; Sc 8.66 2.25 2.16; Sc 2.41 4.27 2.73; Sc 0.86 10.00 2.76; Sc 0.00 6.70 1.84; Sc 9.97 -0.45 2.81"}}, {"copies": 16, "per_nm²": 13.8, "each_further_copy_eV": {"rev-vdW-DF2": 0.59, "r²SCAN+rVV10": 1.04, "optB88-vdW": 0.59, "RPBE": 1.16, "range": "0.57 eV, 67% of their mean size (0.45 eV without RPBE)", "signs": "agree"}, "mean_of_all_copies_eV": {"rev-vdW-DF2": 0.23, "r²SCAN+rVV10": 0.29, "optB88-vdW": 0.24, "RPBE": 0.34}, "in_rev-vdW-DF2": {"copies_by_their_bonds": {"Sc to 2 Al and 1 Sc": 12, "Sc to 3 Al": 4}, "bonds_to_the_slab_Å": {"Sc–Al": "2.76 to 3.12", "Sc–Sc": "3.15 to 3.17"}, "to_the_nearest_other_copy_Å": "2.88 to 2.93", "contacts_of_bonding_length_between_copies": {"Sc–Sc": 48}, "work_function_eV": 3.94, "largest_move_of_a_slab_atom_Å": 0.13, "the_last_copy_is_bonded": "Sc to 2 Al and 1 Sc", "the_last_copy's_wavenumbers_cm-1": "100 198 201", "structure_Å": "Sc 4.34 9.19 2.51; Sc 5.79 6.68 2.03; Sc 0.00 6.68 2.03; Sc 1.44 4.18 2.51; Sc 4.33 4.19 2.53; Sc 8.69 1.67 2.03; Sc -1.46 4.19 2.53; Sc 2.90 1.67 2.03; Sc 0.00 1.67 2.51; Sc -2.90 6.69 2.51; Sc 5.79 1.67 2.51; Sc 7.23 4.18 2.51; Sc -4.36 9.20 2.53; Sc -1.45 9.19 2.51; Sc 1.43 9.20 2.53; Sc 2.89 6.69 2.51"}}], "denser_layers": "With 17 copies PET-MAD's relaxations left no such layer: a copy rose out of contact with the slab (32 starts). DFT didn't try that count. So the last row is where the search ended, and a real layer may saturate before or after it.", "unevenness": "In rev-vdW-DF2 these counts lie above patches of a thinner and a denser layer: 4 (1.07 eV a cell), 6 (1.29 eV a cell), 8 (0.61 eV a cell), 14 (0.53 eV a cell). Either the copies gather into islands, or the cell or the search missed a lower arrangement.", "lower_structures": ["In rev-vdW-DF2, with 14 in the cell, a start in which a copy rose out of contact with the slab ended 0.24 eV a cell lower, so that layer is at best metastable."], "whether_the_methods_agree_on_further_copies": {"margin_eV": 0.05, "on_each_member's_sign": {"agree": 8, "disagree": 0, "too_close_to_tell": 1}, "on_each_pair's_order": {"agree": 34, "disagree": 0, "too_close_to_tell": 2}}, "doubts": ["Some of these results are doubtful; see the notes after them."], "notes_on_the_results": {"doubts": ["The layer of 4 has a moment in r²SCAN+rVV10 that differs from rev-vdW-DF2's by over 2 μB, so that energy may include the slab's own magnetism.", "The layer of 4 had the program's warning on its electronic state: lower energy magnetic state.", "The layer of 6 has a moment in r²SCAN+rVV10 that differs from rev-vdW-DF2's by over 2 μB, so that energy may include the slab's own magnetism.", "The layer of 6 had the program's warning on its electronic state: lower energy magnetic state.", "The layer of 10 has a moment in r²SCAN+rVV10 that differs from rev-vdW-DF2's by over 2 μB, so that energy may include the slab's own magnetism.", "The layer of 12 has a moment in r²SCAN+rVV10 that differs from rev-vdW-DF2's by over 2 μB, so that energy may include the slab's own magnetism.", "The layer of 14 had the program's warning on its electronic state: changed order, unconfirmed state."]}, "run_times": ["a search for a fragment's layers with the learned potential PET-MAD (84 atoms): 1,214 s on 16 vCPUs (AMD EPYC).", "anneals by molecular dynamics, and relaxations with a learned potential, and not DFT, 9 runs (65 to 80 atoms): 70 to 119 s each on one shared H100.", "relaxations with a learned potential, and not DFT, 9 runs (65 to 80 atoms): 1 to 2 s each on one shared H100.", "rev-vdW-DF2 relaxation of a slab in our DFT code, 32 runs (64 to 80 atoms): 17 to 340 s each on 16 vCPUs (AMD EPYC).", "rev-vdW-DF2 single point on a slab in our DFT code, with a search for lower electronic states, 11 runs (64 to 80 atoms): 14 to 1,140 s each on 16 vCPUs (AMD EPYC).", "r²SCAN+rVV10 single point on a slab in our DFT code, with a search for lower electronic states, 18 runs (64 to 80 atoms): 59 to 9,710 s each on 16 vCPUs (AMD EPYC, Intel Xeon).", "optB88-vdW single point on a slab in our DFT code, with a search for lower electronic states, 10 runs (64 to 80 atoms): 23 to 580 s each on 16 vCPUs (AMD EPYC).", "RPBE single point on a slab in our DFT code, with a search for lower electronic states, 10 runs (64 to 80 atoms): 12 to 302 s each on 16 vCPUs (AMD EPYC).", "rev-vdW-DF2 force constants of an adsorbate by finite differences in our DFT code, 9 runs (65 to 80 atoms): 60 to 292 s each on 16 vCPUs (AMD EPYC)."]}